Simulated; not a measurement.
{"material": "amorphous Zn₃₃Ga₃₁Sn₂₄In₁₂ oxide", "family": "amorphous oxide semiconductors", "design": {"base": "Zn", "second": "Ga", "second_percent": 31, "third": "Sn", "third_percent": 24, "fourth": "In", "fourth_percent": 12}, "nominal_atomic_percent": {"Ga": 12.63, "In": 4.89, "O": 59.27, "Sn": 9.78, "Zn": 13.44}, "method": "One cell of this glass, which learned potentials quenched from the melt and DFT then relaxed. One cell's values scatter about the glass's. Springs kept the hot anions from pairing. So fast a quench leaves more disorder than a real glass has, and the composition may really crystallise or unmix. VASP then calculated the cells in r²SCAN+rVV10 at one k-point, without spin. A cell counts as relaxed if no force is over 0.15 eV/Å. A learned potential proposes how the ions follow a strain or a field, and directions in which it slides are pinned. That can leave one cell's modulus a fifth too high. The moduli are Voigt's averages, an upper bound. Neighbours are counted within 1.32 times the cation's usual distance to its three nearest anions, and their means are over the cations. The mean bond length averages each kind of bond's median. The formation energy is from the elements' crystals and molecules, whose runs had their own cutoff and k-meshes, with no correction. The electrons' responses are plain r²SCAN's. ε∞ is from our DFT code, by perturbation theory on a 3×3×3 mesh, with the cells as VASP had relaxed them. The ions' part of κ is VASP's, with Born charges from a finite field at one k-point. The spectrum is VASP's, of independent electrons on a 3×3×3 mesh, with the empty bands raised by HSE06's shift. Tauc's line is fitted where α is 30,000 to 200,000 per cm, and no gap is given where it ends well below the cells' lowest transitions. The index is at 633 nm, from our DFT code's ε∞, with that spectrum's dispersion.", "check_against_measurements": {"summary": "Against measurements on dense films and bulk glasses of oxides and oxynitrides, this method's mean error, and its root-mean-square error in a change, were: density 1% low and 5% (45 cases); Young's modulus 18% low and 21% (29 cases); index 1% high and 3% (34 cases); dielectric constant κ 3% low and 37% (76 cases); Tauc gap 13% low and 23% (31 cases, and 1 with no value). Over amorphous materials of all sorts, they were 1% high and 2% for 50 bond lengths, and 1% high and 13% for 53 coordination numbers. No formation energy or thermal conductivity was compared. Those cases had ε∞ from VASP's finite field at one k-point, so the index and κ with our DFT code's ε∞ haven't been compared with measurements.", "properties": {"density": {"bar": "met", "least_change_taken_as_resolved": "12%"}, "Young's modulus": {"bar": "missed, with an error in a change of 21% (23% among films), against a bar of 11% and 64% for predicting no change", "least_change_taken_as_resolved": "26%"}, "refractive index": {"bar": "missed, with an error in a change of 4.1% among films, against a bar of 3.5% and 19% for predicting no change", "least_change_taken_as_resolved": "7%"}, "dielectric constant κ": {"bar": "missed, with an error in a change of 37% (45% among films), against a bar of 15% and 90% for predicting no change", "least_change_taken_as_resolved": "57%"}, "mean bond length": {"bar": "missed, with an error in a change of 2.7% among films, against a bar of 2% and 22% for predicting no change", "least_change_taken_as_resolved": "4%"}, "mean coordination number": {"bar": "missed, with an error in a change of 13% (15% among films), against a bar of 10% and 69% for predicting no change", "least_change_taken_as_resolved": "17%"}}}, "atoms_in_the_cell": {"Ga": 13, "In": 5, "O": 60, "Sn": 10, "Zn": 13}, "density_g_per_cm3": 6.177, "youngs_modulus_gpa": 128.719, "mean_coordination": 5.195, "mean_bond_length_angstrom": 2.024, "formation_energy_ev_per_atom": -1.804, "static_dielectric_constant": 14.832, "refractive_index": 2.098, "bulk_modulus_gpa": 125.984, "shear_modulus_gpa": 48.401, "electronic_dielectric_constant": 4.196, "hse06_gap_between_levels_at_gamma_ev": 2.096, "failures": [], "structure_from_the_learned_potential": {"cubic_cell_side_angstrom": 10.665, "positions_angstrom": {"Ga": [[4.244, 8.351, 0.949], [10.324, 8.872, 8.895], [7.652, 0.832, 4.605], [0.477, 1.355, 9.597], [1.34, 5.589, 4.218], [8.515, 0.059, 10.127], [9.257, 4.279, 9.377], [6.335, 0.075, 2.125], [3.921, 5.219, 2.334], [5.964, 2.146, 10.361], [7.028, 7.608, 2.361], [6.515, 4.553, 1.055], [5.329, 2.609, 5.646]], "In": [[9.222, 1.952, 1.574], [0.433, 0.599, 6.586], [2.01, 2.273, 3.818], [9.532, 5.771, 1.877], [7.129, 7.42, 9.603]], "O": [[10.316, 0.304, 0.322], [0.676, 8.192, 10.28], [3.705, 9.563, 7.858], [10.251, 3.028, 10.408], [6.007, 8.975, 1.718], [0.13, 7.498, 7.714], [6.971, 0.894, 9.205], [10.468, 9.471, 5.792], [5.736, 4.462, 5.927], [5.606, 4.4, 2.663], [8.483, 4.453, 3.149], [7.153, 6.324, 0.894], [4.112, 6.349, 0.856], [0.39, 2.608, 2.391], [9.019, 1.676, 3.697], [6.404, 8.627, 7.737], [1.44, 2.135, 7.851], [5.514, 6.037, 8.716], [3.231, 5.958, 3.877], [5.279, 1.33, 1.242], [2.873, 9.571, 0.4], [3.355, 4.099, 7.942], [7.533, 3.083, 0.607], [9.731, 2.205, 6.354], [6.112, 6.937, 3.802], [5.204, 3.942, 10.464], [5.237, 9.44, 5.122], [3.894, 3.088, 4.574], [2.024, 5.598, 6.104], [10.476, 4.825, 7.927], [0.885, 10.236, 8.478], [6.087, 1.065, 3.668], [3.553, 8.495, 2.684], [4.638, 6.917, 6.153], [1.967, 1.953, 10.55], [7.897, 9.663, 4.022], [8.608, 8.966, 9.545], [4.433, 1.265, 9.582], [7.913, 0.332, 1.202], [8.403, 7.644, 5.596], [2.028, 0.781, 5.292], [9.47, 0.975, 8.684], [8.86, 7.597, 2.581], [1.922, 4.889, 10.217], [7.81, 0.072, 6.384], [7.217, 2.416, 5.684], [7.803, 3.522, 8.466], [8.496, 4.87, 5.759], [0.06, 6.832, 4.89], [0.83, 5.355, 2.392], [0.494, 9.358, 2.943], [3.02, 3.635, 2.062], [4.702, 1.37, 6.812], [0.732, 3.777, 4.935], [5.239, 8.493, 9.936], [2.926, 6.987, 8.87], [3.015, 0.858, 2.676], [2.667, 8.786, 5.211], [8.152, 6.188, 8.232], [9.718, 5.684, 10.494]], "Sn": [[8.041, 1.758, 7.509], [4.564, 7.736, 7.948], [3.843, 5.278, 9.674], [6.995, 8.984, 5.87], [9.34, 3.376, 4.711], [1.337, 3.585, 0.937], [9.472, 6.328, 6.708], [4.259, 7.792, 4.38], [1.42, 3.995, 7.113], [9.713, 8.646, 4.125]], "Zn": [[5.332, 10.359, 8.844], [6.804, 5.122, 4.299], [0.76, 9.463, 1.076], [4.684, 2.364, 2.829], [6.768, 4.936, 7.502], [3.476, 2.103, 8.206], [2.291, 9.91, 3.524], [3.694, 10.494, 6.03], [2.375, 9.108, 9.275], [0.791, 6.369, 9.682], [3.911, 5.094, 5.854], [1.233, 8.066, 6.166], [3.347, 0.817, 0.684]]}}, "structure_relaxed_by_dft": {"cubic_cell_side_angstrom": 10.638, "positions_angstrom": {"Ga": [[4.22, 8.333, 0.946], [10.293, 8.854, 8.882], [7.639, 0.82, 4.591], [0.485, 1.357, 9.567], [1.337, 5.577, 4.206], [8.493, 0.057, 10.117], [9.203, 4.276, 9.354], [6.303, 0.092, 2.134], [3.915, 5.215, 2.324], [5.952, 2.152, 10.309], [7.017, 7.611, 2.356], [6.51, 4.543, 1.061], [5.33, 2.589, 5.601]], "In": [[9.199, 1.959, 1.572], [0.43, 0.585, 6.571], [2.002, 2.264, 3.813], [9.514, 5.759, 1.86], [7.104, 7.394, 9.58]], "O": [[10.294, 0.309, 0.332], [0.673, 8.174, 10.274], [3.687, 9.536, 7.827], [10.225, 3.028, 10.382], [5.973, 8.965, 1.714], [0.13, 7.454, 7.722], [6.957, 0.888, 9.177], [10.443, 9.425, 5.799], [5.73, 4.441, 5.897], [5.596, 4.385, 2.672], [8.475, 4.418, 3.116], [7.132, 6.32, 0.897], [4.093, 6.337, 0.841], [0.393, 2.604, 2.398], [9.015, 1.65, 3.686], [6.38, 8.615, 7.719], [1.443, 2.128, 7.827], [5.495, 6.018, 8.693], [3.226, 5.94, 3.876], [5.273, 1.352, 1.235], [2.855, 9.564, 0.408], [3.355, 4.083, 7.906], [7.538, 3.088, 0.581], [9.719, 2.199, 6.343], [6.096, 6.924, 3.791], [5.189, 3.938, 10.439], [5.213, 9.424, 5.096], [3.845, 3.113, 4.595], [2.009, 5.617, 6.104], [10.427, 4.789, 7.893], [0.891, 10.212, 8.456], [6.048, 1.095, 3.687], [3.519, 8.457, 2.679], [4.646, 6.88, 6.133], [1.974, 1.956, 10.526], [7.866, 9.624, 3.997], [8.571, 8.937, 9.522], [4.419, 1.258, 9.545], [7.891, 0.336, 1.222], [8.37, 7.614, 5.592], [2.024, 0.767, 5.277], [9.449, 0.962, 8.659], [8.852, 7.574, 2.581], [1.91, 4.866, 10.165], [7.794, 0.059, 6.371], [7.23, 2.415, 5.658], [7.752, 3.502, 8.436], [8.475, 4.862, 5.723], [0.05, 6.814, 4.872], [0.843, 5.344, 2.37], [0.489, 9.346, 2.949], [3.025, 3.622, 2.046], [4.72, 1.356, 6.79], [0.734, 3.771, 4.931], [5.216, 8.47, 9.906], [2.901, 6.964, 8.838], [3.02, 0.857, 2.679], [2.658, 8.737, 5.212], [8.124, 6.156, 8.217], [9.685, 5.687, 10.456]], "Sn": [[8.023, 1.746, 7.489], [4.542, 7.71, 7.919], [3.828, 5.256, 9.64], [6.965, 8.952, 5.851], [9.315, 3.356, 4.697], [1.331, 3.581, 0.934], [9.441, 6.305, 6.694], [4.246, 7.767, 4.369], [1.419, 3.993, 7.098], [9.694, 8.616, 4.126]], "Zn": [[5.327, 10.327, 8.807], [6.809, 5.125, 4.301], [0.793, 9.457, 1.086], [4.66, 2.393, 2.805], [6.726, 4.924, 7.475], [3.465, 2.083, 8.165], [2.282, 9.888, 3.536], [3.676, 10.466, 6.015], [2.369, 9.095, 9.253], [0.793, 6.363, 9.638], [3.895, 5.057, 5.814], [1.254, 8.002, 6.188], [3.348, 0.825, 0.686]]}}, "run_times": ["r²SCAN response to a field in our DFT code, 4 runs (101 to 103 atoms): 27 to 30 s each on one H100."]}